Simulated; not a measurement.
{"formula": "C20H16Cd2N10O16", "space_group": "P-1", "property": "orbital make-up of the electronic states", "method": {"name": "r²SCAN+rVV10, with Löwdin's projections of the states", "program": "our DFT code", "known_error": "In our tests on 61 crystals, our DFT code and VASP agreed within 0.05 eV on a centre and 1 point on a share nine times in ten, but another choice of orbitals often changes a share by 10 to 60% of itself, and typically moves a centre by 0.1 eV, or by 0.3 for an early metal's d and 0.7 for a metal's p."}, "notes": ["Our DFT code projects the states on free atoms' orbitals, made orthogonal by Löwdin's method, and our own script averages over energy, so counts and shares are approximate.", "A shell's centre is the mean energy of the middle 80% of its filled states, over all its element's atoms, and its marks are the means around their 10% and 90% points. Its count includes its share of the bonds, so a formally empty shell has one too.", "What a shell has below the lowest energy that is counted, as in the 2s bands of N, O and F, is left out, so its count can be short.", "In our tests against measurement (in arXiv:1505.05245 and arXiv:2007.11150), r²SCAN put the d states of Zn and Cd 1.6 to 3.2 eV too high.", "Energies are from the valence-band top, and states are counted down to −12 eV, or −17 for Cd 4d. A shell may have gaps between its marks, so its centre is a mean and needn't be a level. Weight in a distant band can pull a mark far out, and the centre too.", "The shares of the highest filled and the lowest empty state are means over any states that are degenerate with them. Those within 0.3 eV can differ, since a flatter band nearby can outweigh that state.", "The rest of the states lies in shells that aren't named, such as most elements' outer s, or in no orbital, as between the atoms. Most metals' empty p shells aren't projected on, so their neighbours' counts and shares take in part of that weight.", "The remaining notes are on the crystal's structure and ground state.", "The gap in r²SCAN+rVV10 is typically 20 to 30% too narrow, by our tests."], "structure": {"cell": {"a": 4.744, "b": 10.166, "c": 13.267, "alpha": 101.53, "beta": 95.38, "gamma": 94.33}, "sites": [["Cd", "2i", 0.2123, 0.1434, 0.0784], ["C", "2i", 0.0176, 0.6244, 0.7353], ["C", "2i", 0.0073, 0.7927, 0.1486], ["C", "2i", 0.0431, 0.1703, 0.6353], ["C", "2i", 0.1403, 0.7414, 0.3213], ["C", "2i", 0.1744, 0.1128, 0.7998], ["C", "2i", 0.1542, 0.7178, 0.2159], ["C", "2i", 0.2041, 0.0996, 0.6959], ["C", "2i", 0.3282, 0.0199, 0.8541], ["C", "2i", 0.3342, 0.2805, 0.3165], ["C", "2i", 0.4383, 0.427, 0.4932], ["O", "2i", 0.0398, 0.7777, 0.0535], ["O", "2i", 0.1006, 0.7975, 0.5278], ["O", "2i", 0.2285, 0.9827, 0.9315], ["O", "2i", 0.2751, 0.5525, 0.0851], ["O", "2i", 0.271, 0.0947, 0.493], ["O", "2i", 0.4456, 0.693, 0.9362], ["O", "2i", 0.4513, 0.0227, 0.1802], ["O", "2i", 0.4945, 0.4214, 0.7624], ["N", "2i", 0.0595, 0.4435, 0.36], ["N", "2i", 0.0724, 0.1545, 0.5268], ["N", "2i", 0.1455, 0.2735, 0.2344], ["N", "2i", 0.2852, 0.3818, 0.3912], ["N", "2i", 0.324, 0.6114, 0.177], ["H", "2i", 0.1927, 0.6011, 0.7846], ["H", "2i", 0.2619, 0.6854, 0.3676], ["H", "2i", 0.2926, 0.4188, 0.5512], ["H", "2i", 0.3468, 0.0306, 0.6604], ["H", "2i", 0.3079, 0.7098, 0.9873], ["H", "2i", 0.3925, 0.6388, 0.5017], ["H", "2i", 0.4803, 0.3928, 0.0596], ["H", "2i", 0.499, 0.2146, 0.3241]], "relaxed_in": "r²SCAN+rVV10", "starting_structure": "a measured one from the Crystallography Open Database"}, "values": {"filled_shells": {"Cd 4d": {"electrons_per_atom": 10.0, "centre_eV": -6.44, "lower_mark_eV": -7.5, "upper_mark_eV": -4.5}, "C 2p": {"electrons_per_atom": 2.5, "centre_eV": -5.37, "lower_mark_eV": -10.0, "upper_mark_eV": -1.1}, "O 2p": {"electrons_per_atom": 4.6, "centre_eV": -3.63, "lower_mark_eV": -8.1, "upper_mark_eV": -1.0}, "N 2p": {"electrons_per_atom": 2.8, "centre_eV": -5.55, "lower_mark_eV": -9.9, "upper_mark_eV": -1.6}, "H 1s": {"electrons_per_atom": 0.6, "centre_eV": -6.37, "lower_mark_eV": -9.8, "upper_mark_eV": -3.6}}, "shares_within_0.3_eV_of_the_valence_band_top_percent": {"C 2p": 53, "O 2p": 44, "N 2p": 1, "the rest": 1}, "shares_within_0.3_eV_of_the_conduction_band_bottom_percent": {"O 2p": 44, "N 2p": 28, "C 2p": 25, "the rest": 3}, "shares_of_the_highest_filled_state_percent": {"C 2p": 57, "O 2p": 41, "N 2p": 1, "the rest": 1}, "shares_of_the_lowest_empty_state_percent": {"O 2p": 40, "C 2p": 33, "N 2p": 24, "the rest": 3}}, "ground_state": {"method": "r²SCAN+rVV10", "program": "our DFT code", "energy_above_hull_meV_per_atom": 388, "magnetic_order": "none"}, "notes_on_the_results": {"notes": ["The remaining notes are on the crystal's structure and ground state.", "Its volume ends 6% smaller than in the measured structure from which it began. The calculation leaves out thermal and zero-point expansion."]}, "run_times": {"this_property": ["Our DFT code, r²SCAN+rVV10 single point with density of states (64 atoms, 54 k-points, 360-point k-mesh for the density of states): 3.2 min on 16 vCPUs (AMD EPYC)."]}}